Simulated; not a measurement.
{"material": "amorphous SiO₂/largely crystalline HfO₂ with an oxide layer of 75% Tl and 25% Ti", "family": "dipole layers between amorphous silica and largely crystalline hafnia", "design": {"dopant": "Tl", "codopant": "Ti", "share": 25}, "added_cations_1e14_per_cm2": {"Ti": 1.81, "Tl": 5.44}, "method": "Learned potentials made this structure. NEP89 quenched the two films, and PET-MAD relaxed them, and then, with every mass set to 25 u, melted the middle of the stack at 5000 K, held it at 3200 K for 4.5 ps, cooled it to 1400 K in 9 ps and then to 100 K, and relaxed it. r²SCAN at 500 eV (PAW, Γ point, dipole correction) then relaxed it for up to 12 steps, towards 0.12 eV/Å. Atoms tagged 0 stayed where the potentials put them, and those tagged 2 moved as one body. The undoped stacks' and crystalline oxides' values were calculated beforehand in the DFT code, with the same PAW files. A threshold shift is the vacuum step of a blank, which is the same stack with a layer of HfO₂, less this stack's.", "check_against_measurements": "This method missed its check: for six elements, differences between mean shifts were 0.32 V off, where 0.25 was allowed and predicting no change gives 0.44. That supports a large change's direction, and not its size. The other quantities are unchecked. Measured with Ti alone, in other stacks: about +0.25 V for 1 nm of its oxide (Maeng et al., Applied Physics Letters 96, 082905, 2010). No measured shift was compared for Tl.", "limits": "There is no silicon channel, gate metal or fixed charge, and the layer was put at the interface by hand. The potentials have no explicit long-range electrostatics. PET-MAD's energies favour large dipoles more than r²SCAN's do, so it probably exaggerates differences between layers. The slab's free faces can set its gap. The melt's height is fixed by an assumed volume for each oxide, which the added thickness mostly repeats.", "note": "This is one small glass. Its step scatters from glass to glass by 0.6 to 1.2 V, depending on the layer, so only the mean of many is a prediction. A state's shares are as the DFT code divides it among the atoms, and another division would give other shares.", "zero_of_the_shifts": "The blank only adds HfO₂ to HfO₂, which should shift nothing, yet its vacuum step lies 0.26 ± 0.05 V from that of the stack with no layer, for an unknown cause. So the zero of these shifts is unsure by about that much, and those from the blank were mostly more negative than the measured ones.", "threshold_shift_of_all_cells_V": {"mean": -0.962, "standard_error": 0.072, "cells": 125, "mean_from_the_stack_with_no_layer": -0.69}, "r2SCAN": {"vacuum_step_hafnia_less_silica_eV": -1.292, "slab_gap_eV": 2.995, "highest_filled_state_shares": {"Si": 0.04, "O": 0.63, "Hf": 0.0, "Ti": 0.0, "Tl": 0.33}, "lowest_empty_state_shares": {"Si": 0.0, "O": 0.22, "Hf": 0.07, "Ti": 0.68, "Tl": 0.03}, "threshold_shift_V": -0.104, "largest_force_left_eV_per_angstrom": 0.088, "dopants": {"Ti": {"effective_coordination_number": 4.51, "oxygen_bond_angstrom": 1.887, "share_of_its_oxygens_on_Si": 0.38, "share_of_its_oxygens_on_Hf": 0.5}, "Tl": {"effective_coordination_number": 4.16, "oxygen_bond_angstrom": 2.675, "share_of_its_oxygens_on_Si": 0.71, "share_of_its_oxygens_on_Hf": 0.25}}, "Si_O_Si_bridges": 43, "oxygens_on_one_Si": 10, "O_O_bonds": 0}, "structure_from_the_learned_potentials": {"cell_angstrom": [10.5, 10.5, 29.0], "elements": "Si O O Si O O O O O O O O O O Si O O O O Si O Si O Si O O O Si O O Si O Si Si O O O O O Si O O Si Si Si Si Si O O O O O O Si Si O O O Si Si Si Si O O O O O O Si Si O O O O Hf O O Hf Hf O O Hf O O O O O Hf Hf O O Hf Hf O O Hf O O O O O Hf O O O Hf Hf Hf O O Hf O O O Hf O O O O O O O O Hf O Hf Hf Hf Hf O O O O O O O O Hf Hf Hf Hf O O O Ti O O Tl Ti Tl Tl O Tl Tl O Tl O O O", "tags": "100111110011010010000000101011011001100100010100000110010011110011111001221221222221111112221121211121212221121212221122112211212111221212221111111111111111111", "positions_angstrom": [[5.962, 5.559, 9.888], [6.033, 1.217, 6.316], [3.886, 8.082, 8.632], [4.714, 6.085, 15.01], [4.765, 5.087, 10.927], [2.576, 6.138, 11.754], [10.194, 0.84, 9.696], [7.123, 4.448, 10.371], [4.447, 2.524, 8.043], [1.002, 2.716, 5.279], [4.175, 5.625, 16.475], [9.43, 3.028, 11.23], [8.086, 0.843, 8.002], [1.56, 7.697, 9.797], [3.244, 1.565, 8.572], [6.092, 9.52, 7.848], [4.218, 5.275, 13.668], [9.304, 9.105, 8.051], [6.905, 5.936, 6.045], [1.547, 9.244, 5.883], [5.449, 5.414, 8.295], [9.769, 4.477, 8.512], [0.288, 3.91, 7.412], [2.596, 6.413, 6.006], [7.009, 10.345, 12.709], [10.462, 9.365, 5.604], [8.096, 9.882, 10.233], [6.982, 0.121, 7.018], [2.319, 9.596, 15.382], [4.088, 7.578, 14.875], [2.14, 1.703, 5.894], [3.059, 3.535, 12.156], [3.608, 8.788, 15.835], [4.805, 9.402, 8.819], [7.857, 9.764, 5.95], [8.75, 3.217, 8.826], [1.149, 1.76, 11.92], [8.753, 5.523, 7.822], [1.642, 5.239, 5.408], [2.71, 2.067, 11.592], [5.622, 3.816, 6.144], [9.032, 7.354, 5.987], [8.516, 5.862, 6.258], [7.816, 0.4, 11.505], [4.952, 2.414, 6.492], [10.224, 1.595, 11.193], [9.152, 8.893, 6.416], [4.192, 6.049, 5.987], [2.104, 0.169, 5.342], [2.278, 7.878, 5.301], [9.487, 4.816, 5.397], [2.743, 2.046, 9.984], [0.567, 7.664, 12.281], [5.515, 5.344, 6.659], [2.284, 7.912, 8.383], [5.026, 9.692, 10.448], [2.138, 6.531, 7.561], [2.01, 1.713, 7.53], [9.0, 10.434, 8.993], [1.895, 7.611, 11.419], [3.726, 5.047, 12.155], [8.06, 3.145, 10.282], [3.814, 0.082, 8.41], [1.738, 9.137, 7.487], [0.005, 5.095, 9.764], [9.328, 0.636, 12.124], [6.436, 7.035, 10.092], [3.656, 0.883, 12.076], [4.18, 9.81, 11.871], [0.465, 4.179, 5.822], [3.65, 2.209, 5.545], [4.792, 9.528, 13.309], [7.244, 10.04, 23.654], [1.996, 3.029, 23.672], [7.611, 1.194, 19.483], [1.997, 10.034, 23.66], [4.44, 6.526, 23.721], [1.915, 8.293, 19.454], [5.869, 3.03, 22.18], [9.684, 3.033, 23.718], [7.244, 3.037, 23.648], [0.624, 10.035, 22.188], [9.686, 6.537, 23.712], [3.26, 6.733, 19.568], [6.016, 8.231, 18.157], [0.866, 10.005, 20.077], [3.84, 4.43, 18.833], [2.062, 1.079, 19.527], [2.095, 4.953, 19.637], [1.996, 6.537, 23.67], [4.44, 3.024, 23.716], [0.626, 3.036, 22.197], [4.737, 6.505, 18.218], [1.156, 3.041, 20.033], [10.009, 4.784, 21.902], [4.886, 10.013, 18.218], [2.033, 8.282, 21.708], [0.827, 4.721, 18.043], [8.609, 1.771, 17.689], [4.853, 9.896, 16.062], [7.281, 8.284, 21.703], [7.37, 8.325, 19.643], [10.007, 8.286, 21.896], [8.523, 9.919, 19.328], [2.035, 4.787, 21.715], [8.539, 8.285, 23.285], [3.288, 1.277, 23.293], [5.089, 3.019, 18.186], [3.572, 8.26, 17.435], [7.282, 4.792, 21.699], [10.109, 2.974, 18.464], [4.439, 10.027, 23.718], [6.116, 6.475, 20.105], [9.685, 10.035, 23.711], [8.535, 1.284, 23.282], [7.279, 1.285, 21.696], [0.851, 1.442, 18.016], [3.709, 1.559, 18.332], [10.008, 1.288, 21.898], [4.753, 1.278, 21.896], [7.619, 0.086, 15.511], [9.061, 6.324, 16.22], [4.758, 4.781, 21.905], [3.288, 8.276, 23.294], [6.201, 3.092, 19.882], [7.532, 4.864, 19.612], [8.536, 4.784, 23.285], [7.572, 4.909, 16.193], [5.87, 10.03, 22.186], [8.803, 2.922, 19.985], [8.78, 4.507, 17.989], [7.286, 1.777, 10.745], [2.032, 1.289, 21.708], [4.756, 8.278, 21.903], [3.288, 9.857, 19.448], [7.246, 6.536, 23.664], [6.049, 10.075, 20.032], [0.627, 6.535, 22.193], [5.875, 6.531, 22.19], [3.291, 4.778, 23.298], [10.054, 6.342, 17.902], [6.375, 5.213, 17.984], [6.212, 1.11, 17.949], [6.33, 5.961, 15.051], [6.127, 10.419, 14.38], [2.878, 8.86, 11.68], [8.34, 3.226, 15.368], [9.911, 10.01, 16.997], [7.341, 1.859, 16.052], [0.168, 9.323, 13.97], [8.708, 7.235, 10.487], [6.118, 3.273, 16.532], [2.354, 4.663, 9.261], [10.293, 5.3, 12.7], [0.788, 6.506, 20.082], [3.015, 1.446, 15.229], [0.744, 7.925, 17.892], [8.607, 6.727, 19.301], [5.851, 1.601, 14.663]]}, "structure_after_r2SCAN": {"cell_angstrom": [10.5, 10.5, 29.0], "elements": "Si O O Si O O O O O O O O O O Si O O O O Si O Si O Si O O O Si O O Si O Si Si O O O O O Si O O Si Si Si Si Si O O O O O O Si Si O O O Si Si Si Si O O O O O O Si Si O O O O Hf O O Hf Hf O O Hf O O O O O Hf Hf O O Hf Hf O O Hf O O O O O Hf O O O Hf Hf Hf O O Hf O O O Hf O O O O O O O O Hf O Hf Hf Hf Hf O O O O O O O O Hf Hf Hf Hf O O O Ti O O Tl Ti Tl Tl O Tl Tl O Tl O O O", "tags": "100111110011010010000000101011011001100100010100000110010011110011111001221221222221111112221121211121212221121212221122112211212111221212221111111111111111111", "positions_angstrom": [[5.929, 5.486, 9.897], [6.033, 1.217, 6.316], [3.886, 8.082, 8.632], [4.779, 5.785, 14.913], [4.752, 4.802, 10.839], [2.728, 6.157, 11.68], [10.169, 0.772, 9.717], [7.177, 4.465, 10.349], [4.447, 2.524, 8.043], [1.002, 2.716, 5.279], [4.221, 5.276, 16.348], [9.428, 2.975, 11.215], [8.086, 0.843, 8.002], [1.534, 7.648, 9.773], [3.244, 1.565, 8.572], [6.092, 9.52, 7.848], [4.272, 5.029, 13.56], [9.304, 9.105, 8.051], [6.905, 5.936, 6.045], [1.547, 9.244, 5.883], [5.449, 5.414, 8.295], [9.769, 4.477, 8.512], [0.288, 3.91, 7.412], [2.596, 6.413, 6.006], [6.807, 10.324, 12.565], [10.462, 9.365, 5.604], [8.023, 9.864, 10.194], [6.982, 0.121, 7.018], [2.291, 9.218, 15.36], [4.167, 7.282, 14.797], [2.14, 1.703, 5.894], [2.868, 3.5, 12.1], [3.616, 8.45, 15.766], [4.805, 9.402, 8.819], [7.857, 9.764, 5.95], [8.767, 3.201, 8.803], [1.103, 1.591, 11.924], [8.753, 5.523, 7.822], [1.642, 5.239, 5.408], [2.646, 1.987, 11.587], [5.622, 3.816, 6.144], [9.032, 7.354, 5.987], [8.516, 5.862, 6.258], [7.704, 0.396, 11.439], [4.952, 2.414, 6.492], [10.165, 1.516, 11.206], [9.152, 8.893, 6.416], [4.192, 6.049, 5.987], [2.104, 0.169, 5.342], [2.278, 7.878, 5.301], [9.487, 4.816, 5.397], [2.704, 1.999, 9.984], [0.61, 7.515, 12.286], [5.515, 5.344, 6.659], [2.284, 7.912, 8.383], [5.008, 9.68, 10.442], [2.138, 6.531, 7.561], [2.01, 1.713, 7.53], [8.973, 10.409, 8.986], [1.906, 7.564, 11.379], [3.718, 4.92, 12.066], [8.072, 3.136, 10.254], [3.814, 0.082, 8.41], [1.738, 9.137, 7.487], [0.003, 5.061, 9.783], [9.193, 0.61, 12.116], [6.278, 6.97, 10.236], [3.655, 0.859, 12.093], [4.122, 9.772, 11.834], [0.465, 4.179, 5.822], [3.65, 2.209, 5.545], [4.668, 9.325, 13.256], [7.277, 9.626, 23.484], [2.029, 2.615, 23.501], [7.662, 0.8, 19.323], [2.029, 9.62, 23.489], [4.472, 6.112, 23.55], [1.971, 7.884, 19.279], [5.901, 2.615, 22.01], [9.716, 2.619, 23.547], [7.276, 2.622, 23.477], [0.656, 9.62, 22.017], [9.718, 6.122, 23.541], [3.289, 6.308, 19.434], [6.052, 7.852, 18.001], [0.891, 9.589, 19.9], [3.886, 4.021, 18.681], [2.071, 0.664, 19.363], [2.136, 4.535, 19.467], [2.029, 6.122, 23.5], [4.472, 2.61, 23.545], [0.658, 2.621, 22.026], [4.789, 6.132, 18.093], [1.175, 2.621, 19.865], [10.041, 4.37, 21.732], [4.912, 9.645, 18.113], [2.065, 7.868, 21.538], [0.886, 4.301, 17.865], [8.656, 1.36, 17.524], [4.83, 9.579, 15.993], [7.313, 7.869, 21.532], [7.412, 7.929, 19.475], [10.04, 7.871, 21.726], [8.556, 9.52, 19.173], [2.068, 4.372, 21.544], [8.571, 7.87, 23.114], [3.321, 0.862, 23.123], [5.121, 2.605, 18.043], [3.583, 7.883, 17.354], [7.315, 4.378, 21.528], [10.155, 2.567, 18.288], [4.472, 9.612, 23.548], [6.14, 6.08, 19.948], [9.718, 9.62, 23.54], [8.568, 0.87, 23.112], [7.312, 0.871, 21.526], [0.902, 1.034, 17.817], [3.741, 1.138, 18.192], [10.04, 0.873, 21.728], [4.785, 0.863, 21.726], [7.618, -0.245, 15.314], [9.137, 5.94, 16.091], [4.79, 4.366, 21.735], [3.321, 7.862, 23.123], [6.238, 2.7, 19.718], [7.573, 4.48, 19.443], [8.568, 4.37, 23.115], [7.637, 4.56, 16.049], [5.902, 9.616, 22.015], [8.86, 2.5, 19.824], [8.825, 4.103, 17.843], [7.242, 1.792, 10.682], [2.065, 0.875, 21.538], [4.788, 7.864, 21.732], [3.324, 9.465, 19.345], [7.278, 6.121, 23.494], [6.089, 9.672, 19.884], [0.659, 6.121, 22.023], [5.907, 6.116, 22.02], [3.324, 4.363, 23.128], [10.119, 5.935, 17.77], [6.451, 4.9, 17.826], [6.25, 0.725, 17.811], [6.389, 5.641, 14.943], [6.051, 10.171, 14.292], [2.76, 8.92, 11.59], [8.381, 2.87, 15.203], [9.89, 9.555, 16.804], [7.389, 1.515, 15.922], [0.305, 9.374, 13.741], [8.556, 7.242, 10.669], [6.228, 2.944, 16.465], [2.336, 4.623, 9.198], [10.503, 5.106, 12.646], [0.817, 6.082, 19.902], [2.829, 1.104, 15.299], [0.783, 7.525, 17.735], [8.644, 6.332, 19.155], [5.771, 1.323, 14.674]]}, "run_times": ["melt and quench of 2 cells with the learned potential PET-MAD, 64 runs (159 atoms): 1,997 to 5,311 s each on 4 vCPUs (AMD EPYC, Intel Xeon).", "r²SCAN relaxation, 125 runs (159 atoms): 112 to 1,273 s each on 16 vCPUs (AMD EPYC, Intel Xeon).", "HSE06 single point, 4 runs (159 atoms): 459 to 720 s each on 16 vCPUs (AMD EPYC)."]}